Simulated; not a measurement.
{"formula": "BaTi(BO3)2", "space_group": "R-3", "property": "point defect", "of": {"defect": "N on O's site"}, "method": {"name": "r²SCAN supercell at one k-point, searched from several starting structures in PBEsol, corrected for its size, and set against HSE06's band edges", "program": "VASP 6.6.1, with our DFT code for the band edges and the permittivity, and pydefect 0.10.1 for the correction", "known_error": "Twenty-four acceptors' levels were 0.26 eV from measured ones on average, and mostly too deep; formation energies were 0.5 eV off for Schottky and Frenkel pairs, nearly all in halides, and a like calculation of neutral oxygen vacancies was 0.8 eV off."}, "notes": ["Charges from +3 to −1 were calculated, in a supercell of 80 atoms whose images lie 10.1 Å apart. There, at one mean-value k-point, away from Γ, VASP relaxed 14 defect structures with PBEsol, and then, with r²SCAN, the best at each charge that the defect held. A relaxation stops, often at its first step in the second functional, once it is predicted to gain under 4 meV more in the first or 8 meV in the second, and that gain is counted. One that runs out of steps may have up to 50 meV left. The size correction (after Kumagai and Oba) uses a static permittivity of 15.0 to 17.6 by axis.", "Only the nearest neighbours are listed, so longer bonds may be left out.", "The remaining notes are on the crystal's structure and ground state.", "The gap in r²SCAN is typically 20 to 30% too narrow, by our tests."], "caution": "Some of these results are doubtful; see the notes after them.", "values": {"stable_charges": null, "transition_levels": null, "formation_energy_with_fermi_level_at_valence_band_top_eV": null, "formation_energy_with_fermi_level_in_mid_gap_eV": null}, "structure": {"cell": {"a": 5.039, "c": 16.418}, "sites": [["Ba", "3a", 0, 0, 0], ["Ti", "3b", 0, 0, 0.5], ["B", "6c", 0, 0, 0.2339], ["O", "18f", 0.0239, 0.4671, 0.9035]], "relaxed_in": "r²SCAN", "starting_structure": "a measured one from the Crystallography Open Database"}, "ground_state": {"method": "r²SCAN", "program": "our DFT code", "energy_above_hull_meV_per_atom": 0, "magnetic_order": "none"}, "notes_on_the_results": {"notes": ["The band edges are HSE06's, by our DFT code, 4.2 eV apart. Aligned by the mean electrostatic potential, HSE06's valence-band top lies 0.79 eV below r²SCAN's, and its conduction-band bottom 0.56 eV above r²SCAN's, whose gap is 2.89 eV with the supercell's settings. Unless it is said below, a deep level stays put while those edges move, so its depth changes by that edge's shift.", "The defect's levels aren't settled, since at a charge of +3 the whole cell rearranged. Started from the same rearrangement, the perfect supercell falls by 0.17 eV in PBEsol, so at the search's rough settings the crystal itself isn't stable.", "The study goes on without counting those runs of the defect, so none of the numbers below is settled. That leaves no calculated state at a charge of +3, though one there may be stable. It may lie far lower, so any formation energy below may be far too high, and any charge beyond those that were calculated is a guess. As the Fermi level rises through the gap, the defect's charge goes from +2 to 0, then −1. (+2/0) lies 1.13 eV above the valence-band top and 3.11 eV below the conduction-band bottom. It takes more than one electron at once (negative U), and there the charge +1 lies 0.62 eV higher. (0/−1) lies 2.01 eV above the valence-band top and 2.23 eV below the conduction-band bottom.", "At a charge of −1, it has 1 B at 1.40 Å and 1 Ti at 1.79 Å, where O had 1 B at 1.37 Å and 1 Ti at 1.95 Å, and lies 0.3 Å off the site. At a charge of 0, with one unpaired electron and 68% of the atoms' spin on one N, it has 1 B at 1.41 Å and 1 Ti at 1.99 Å, where O had 1 B at 1.37 Å and 1 Ti at 1.95 Å, and lies 0.4 Å off the site. At a charge of +2, with one unpaired electron and 85% of the atoms' spin on one N and one O, it has 1 O at 1.41 Å and 1 B at 1.52 Å, where O had 1 B at 1.37 Å and 1 Ti at 1.95 Å (of which 1 Ti is now 2.45 Å away), and lies 0.5 Å off the site, and 2 O atoms have moved 0.9 to 1.0 Å towards the defect's site.", "Formation energy, not settled: 2.41 eV with the Fermi level in mid-gap (0.27 eV at the valence-band top and 0.30 eV at the conduction-band bottom), under the conditions of growth that favour the defect most, with chemical potentials, counted from the elements at 0 K, of −1.03 eV for N and −3.34 eV for O, in equilibrium with N₂ gas at 1000 K and 1 bar, solid BaTiO₃ from the Materials Project and solid BN from the Materials Project.", "At a charge of 0 the defect can capture an electron from the conduction-band bottom, which frees 2.23 eV. Its luminescence isn't settled, since its levels aren't, so these numbers are only for information. The atoms then move, by 3.7 amu^½ Å in mass-weighted distance, and give 1.33 eV to phonons, so the emission peaks at 0.90 eV. Of that relaxation, 0.42 eV is the correction for the cell's size, mostly for the ions' polarisation beyond it. The motion and its forces are only those within the cell. By the forces that set off that motion, the phonons' mean energy is 77 meV, and so the Huang–Rhys factor is 17. That makes the band 0.75 eV wide at half its height in the cold, and 0.79 eV at 300 K. The two states' parabolas cross 0.15 eV up, which is the classical barrier to capture without light. Any error in HSE06's gap passes into these energies.", "At a charge of +3 at least one starting structure didn't settle, or rearranged the whole cell, and is left out.", "These further numbers aren't settled. A state at a charge of +3 isn't counted, since the whole cell rearranged. If it is counted, then by r²SCAN's own states, at +3, +2, +1, 0 and −1, (+3/+2) lies 0.87 eV above the valence-band top. A rearranged cell's energy may include the 0.17 eV that the perfect supercell gains too."]}, "run_times": {"this_property": ["Our DFT code, r²SCAN single point (10 atoms, 81 k-points): 4 s on 4 vCPUs (Intel Xeon 6975P-C).", "Our DFT code, HSE06 single point with band energies (10 atoms, 81 k-points, bands at 1 k-point): 4.9 min on 16 vCPUs (AMD EPYC).", "Our DFT code, r²SCAN single point with band energies (10 atoms, 196 k-points, bands at 4 k-points): 7 s on 4 vCPUs (AMD EPYC).", "Our DFT code, r²SCAN DFPT Γ-point phonons, permittivity and Born charges with their ground state (10 atoms, 162 k-points, further k-points of its own for the field's response): 4 s on one H100 GPU.", "pydefect, finite-size charge corrections, 18 runs: 2 to 3 s each on 4 vCPUs (AMD EPYC), summing to 38 s.", "Its runs, timed or not, include those on the perfect crystal, and any on an element, but not those behind its hull of competing phases."]}}